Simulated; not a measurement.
{"formula": "Cs2NbAtBr5", "space_group": "Fmm2", "property": "relaxed structure and formation energy", "method": {"name": "r²SCAN+rVV10", "program": "our DFT code", "known_error": "On compounds with a large volume per atom in our tests, it missed measured formation enthalpies by 0.06 eV per atom and volumes by 1.7% on average."}, "notes": ["A learned potential took the relaxation's first steps, and DFT finished it. No distortion of lower symmetry was looked for, except any that an order of spins or orbitals brings, so the crystal may be unstable against one.", "The values with spin–orbit coupling rest on a further run, with no atom moved and the spins started along c. All the others leave it out. In our tests on six compounds, our DFT code and VASP differed by 0.01 eV per atom on average in the coupling's effect on the formation energy.", "The hull is built from a list of measured and predicted phases of these elements, in the same method. Most of those were relaxed by a learned potential and then loosely by DFT, which in a few left the potential's cell as it was.", "A label such as Br1 counts that element's sites, in the structure's order.", "Nearly all the compounds of At from which the hull is built are copies of like elements' compounds, so a missing competing phase is likelier than usual.", "Spin–orbit coupling, left out unless a result names it, is strong in At. In our r²SCAN tests it raised four astatides' formation energies by 0.2 eV per At atom, lowered KAtF₄'s by as much, and narrowed the astatides' gaps by up to 0.9 eV.", "Astatine has no stable isotope, so this crystal is radioactive.", "Its gap is called direct or indirect in the zone of the magnetic cell, which is twice as large as the crystal's primitive cell and folds its bands.", "Without a U, the gap in r²SCAN+rVV10 of a compound with moments on an open d shell can be several times too narrow.", "r²SCAN+rVV10 can choose the wrong magnetic order, or give one to a crystal that really has none."], "caution": "Some of these results are doubtful; see the notes after them.", "structure": {"cell": {"a": 10.597, "b": 11.262, "c": 10.985}, "sites": [["Cs", "8b", 0.25, 0.25, 0], ["Nb", "4a", 0, 0, 0.2491], ["At", "4a", 0, 0, 0.5149], ["Br", "4a", 0, 0, 0.012], ["Br", "8c", 0, 0.2317, 0.2502], ["Br", "8d", 0.2401, 0, 0.2556]], "relaxed_in": "r²SCAN+rVV10", "before_relaxation": {"source": "a guess, made by putting other elements into another crystal's structure, with its cell estimated from like compounds, by learned potentials and a fit to DFT's volumes", "space_group": "I4mm", "cell": {"a": 7.78, "c": 10.989}, "sites": [["Cs", "4b", 0, 0.5, 0], ["Nb", "2a", 0, 0, 0.2477], ["At", "2a", 0, 0, 0.5139], ["Br", "2a", 0, 0, 0.0116], ["Br", "8c", 0.2334, 0.2334, 0.2505]]}}, "values": {"formation_energy_eV_per_atom": -1.468, "energy_above_hull_meV_per_atom": 13, "band_gap_eV": 0.35, "gap_is_direct": true, "least_direct_gap_eV": 0.35, "density_g_per_cm3": 4.91, "volume_Å3_per_atom": 36.42, "magnetic_order": "antiferromagnetic", "kind_of_order_is_decided_in_this_method": true, "net_moment_μB_per_formula_unit": 0.0, "formation_energy_with_spin_orbit_eV_per_atom": -1.447, "band_gap_with_spin_orbit_eV": 0.26, "dimensions_of_bonding": 3, "is_polar": true, "nearest_neighbours_Å": {"Nb–Br": 2.55, "Nb–At": 2.92, "Cs–Br": 3.82}, "neighbours": {"Cs": "10 Br at 3.82 to 3.98 Å and 2 At at 3.87 Å [CsBr₁₀At₂ cuboctahedron]", "Nb": "5 Br (2 at 2.55, 1 at 2.60 and 2 at 2.61 Å) and 1 At at 2.92 Å [NbBr₅At octahedron]", "At": "1 Nb at 2.92 Å and 4 Cs at 3.87 Å", "Br1": "1 Nb at 2.60 Å and 4 Cs at 3.87 Å", "Br2": "1 Nb at 2.61 Å and 4 Cs at 3.82 Å", "Br3": "1 Nb at 2.55 Å and 4 Cs (2 at 3.89 and 2 at 3.98 Å)"}, "lowest_mixture_of_other_formulas": [{"formula": "Cs2NbBr6", "space_group": "Fm-3m", "share_of_atoms": 0.833, "formation_energy_eV_per_atom": -1.593, "structure_is_from": "Alexandria"}, {"formula": "Cs2NbAt6", "space_group": "Fm-3m", "share_of_atoms": 0.167, "formation_energy_eV_per_atom": -0.923, "structure_is_by_analogy": true}], "energy_above_that_mixture_meV_per_atom": 13}, "notes_on_the_results": {"notes": ["One compound that might be among its lowest competing phases, Nb₁₂At₂₁Br (structure by analogy, space group Pcc2, with 68 atoms in its primitive cell), went uncalculated, so the energy above the hull may be too low.", "The crystal's relaxation began in space group I4mm with 9 atoms in the primitive cell, and didn't keep that symmetry.", "The formation energy is relative to bcc Cs, bcc Nb, solid At₂ (a calculated form, as the solid has never been made) and solid Br₂.", "Another structure of this formula, one built by analogy with a form of Cs₂NbIBr₅, in space group I4mm, is level with the crystal, and has nearly the same volume.", "Spin–orbit coupling changes the gap by at most a third, and on average narrows the direct gaps by under a third of the least one, so the bands are taken not to be inverted by it."]}, "run_times": {"relaxation_and_ground_state": ["The learned potential PET-MAD, first guess at the structure, which DFT may not use (9 atoms): 10 s on 4 vCPUs (AMD EPYC).", "Our DFT code, r²SCAN+rVV10 single point, 7 runs: from 18 s (9 atoms, 75 k-points, light settings) to 67 s (9 atoms, 75 k-points, spin-polarised, light settings) on 4 vCPUs, summing to 5.1 min.", "Our DFT code, r²SCAN+rVV10 single point, 3 runs (spin-polarised, light settings): from 31 s (18 atoms, 32 k-points) to 67 s (36 atoms, 16 k-points) on 16 vCPUs, summing to 2.2 min.", "Our DFT code, r²SCAN+rVV10 relaxation, 9 runs (spin-polarised): from 67 s (9 atoms, 300 k-points, 2 steps) to 16 min (18 atoms, 72 k-points, 17 steps) on 16 vCPUs (Intel Xeon), summing to 41 min.", "Our DFT code, r²SCAN+rVV10 single point with band energies, 3 runs (18 atoms, spin-polarised): from 40 s (32 k-points, bands at 9 k-points) to 1.8 min (72 k-points, bands at 59 k-points) on 16 vCPUs (Intel Xeon), summing to 4.2 min.", "Our DFT code, r²SCAN+rVV10+SOC single point with band energies, 2 runs (18 atoms, 32 k-points): 2.2 min (bands at 9 k-points) and 19 min (with a search for the band edges over many further k-points) on 16 vCPUs.", "Together these used 19 vCPU-hours."]}}